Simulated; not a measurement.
{"formula": "Rb2AgNbS4", "space_group": "Fddd", "property": "point defect", "of": {"defect": "Fe on Nb's site"}, "method": {"name": "r²SCAN+rVV10 supercell at one k-point, searched from several starting structures in PBEsol, corrected for its size, and set against HSE06's band edges", "program": "VASP 6.6.1, with our DFT code for the band edges and the permittivity, and pydefect 0.10.1 for the correction", "known_error": "Twenty-nine levels of Ti to Cu, nearly all in tetrahedral semiconductors, were 0.2 eV from measured ones on average, but both in gaps of over 3.5 eV were 0.8 too high; formation energies were 0.5 eV off for Schottky and Frenkel pairs, nearly all in halides, and a like calculation of neutral oxygen vacancies was 0.8 eV off."}, "notes": ["Charges from +1 to −3 were calculated, in a supercell of 48 atoms whose images lie 11.1 Å apart. There, at one mean-value k-point, away from Γ, VASP relaxed 23 defect structures with PBEsol, and then, with r²SCAN+rVV10, the best at each charge that the defect held. A relaxation stops, often at its first step in the second functional, once it is predicted to gain under 4 meV more in the first or 8 meV in the second, and that gain is counted. One that runs out of steps may have up to 50 meV left. The size correction (after Kumagai and Oba) uses a static permittivity of 5.6 to 7.9 by axis.", "Where Fe has a partly filled d or f shell, its levels are less sure, since r²SCAN misplaces such a shell.", "The remaining notes are on the crystal's structure and ground state.", "r²SCAN+rVV10 puts Cu's and Ag's filled d levels too high, so such a compound's gap is typically 0.6 to 1.1 eV too narrow, and can close."], "caution": "Some of these results are doubtful; see the notes after them.", "structure": {"origin_choice": 2, "cell": {"a": 5.906, "b": 13.459, "c": 23.266}, "sites": [["Rb", "16g", 0.125, 0.125, 0.4443], ["Ag", "8a", 0.125, 0.125, 0.125], ["Nb", "8b", 0.125, 0.125, 0.625], ["S", "32h", 0.0917, 0.2737, 0.9322]], "relaxed_in": "r²SCAN+rVV10", "starting_structure": "a measured one from the Crystallography Open Database"}, "values": {"host_band_gap_eV": 3.13, "stable_charges": [1, 0, -1, -2], "transition_levels": [{"charges": "+1/0", "above_valence_band_eV": 0.42, "below_conduction_band_eV": 2.71}, {"charges": "0/-1", "above_valence_band_eV": 1.5, "below_conduction_band_eV": 1.63}, {"charges": "-1/-2", "above_valence_band_eV": 2.43, "below_conduction_band_eV": 0.7}], "formation_energy_with_fermi_level_at_valence_band_top_eV": {"+1": 0.76, "0": 1.18, "-1": 2.68, "-2": 5.11}, "formation_energy_with_fermi_level_in_mid_gap_eV": 1.11, "growth_for_these_energies": {"favours_the_defect": "most", "chemical_potentials_from_elements_at_0_K_eV": {"Fe": -1.66, "Nb": -4.23}, "in_equilibrium_with": ["solid Rb₃NbS₄ from the Materials Project", "solid Rb₂S₅ from the Materials Project", "solid RbAg₅S₃ from the Materials Project", "solid RbFeS₂ from the Materials Project"]}, "unpaired_electrons": {"+1": 2, "0": 3, "-1": 4, "-2": 5}, "capture_of_a_carrier": {"charge_before": 0, "captures": "electron", "zero_phonon_line_eV": 1.63, "relaxation_energy_eV": 0.46, "mean_phonon_energy_meV": 38, "huang_rhys_factor": 12.2, "classical_barrier_to_nonradiative_capture_eV": 0.74, "emission_peak_if_radiative_eV": 1.17, "emission_width_at_300_K_eV": 0.39}}, "ground_state": {"method": "r²SCAN+rVV10", "program": "our DFT code", "energy_above_hull_meV_per_atom": 0, "magnetic_order": "none"}, "notes_on_the_results": {"notes": ["Aligned by the mean electrostatic potential, HSE06's valence-band top lies 0.38 eV below r²SCAN+rVV10's, and its conduction-band bottom 0.31 eV above r²SCAN+rVV10's, whose gap is 2.45 eV with the supercell's settings. Unless it is said below, a deep level stays put while those edges move, so its depth changes by that edge's shift.", "At a charge of −2, with five unpaired electrons and 83% of the atoms' spin on one Fe, it has 4 S at 2.30 Å, where Nb had 4 S at 2.29 Å. At a charge of −1, with four unpaired electrons and 88% of the atoms' spin on one Fe, it has 4 S at 2.22 Å, where Nb had 4 S at 2.29 Å. At a charge of 0, with three unpaired electrons and 92% of the atoms' spin on one Fe, it has 4 S at 2.14 Å, where Nb had 4 S at 2.29 Å. At a charge of +1, with two unpaired electrons and 94% of the atoms' spin on one Fe, it has 4 S at 2.09 Å, where Nb had 4 S at 2.29 Å.", "At a charge of 0 the defect can capture an electron from the conduction-band bottom, which frees 1.63 eV. The atoms then move, by 2.5 amu^½ Å in mass-weighted distance, and give 0.46 eV to phonons, so the emission peaks at 1.17 eV. Of that relaxation, 0.15 eV is the correction for the cell's size, mostly for the ions' polarisation beyond it. The motion and its forces are only those within the cell. By the forces that set off that motion, the phonons' mean energy is 38 meV, and so the Huang–Rhys factor is 12. That makes the band 0.31 eV wide at half its height in the cold, and 0.39 eV at 300 K. The two states' parabolas cross 0.74 eV up, which is the classical barrier to capture without light. Any error in HSE06's gap passes into these energies. Stiff modes rule the phonons' mean energy, so the Huang–Rhys factor is a lower bound. This isn't the light of a transition within Fe's own d or f shells, which wasn't calculated. The electron is taken from its band's edge, though by this method it first traps itself in this crystal, by 0.17 eV, which would lower the zero-phonon line by as much. In our tests in GaN, this method's emission peaks were 0.15 to 0.9 eV too low.", "With the Fermi level less than 0.58 eV below the conduction-band bottom its energy is below zero, so it would form until it had pushed the Fermi level back.", "Only the nearest neighbours are listed, so longer bonds may be left out. HSE06 often makes so wide a gap too narrow, by a few tenths of an eV or, in the widest, by over 2 eV, so levels may lie further from one edge or both than is given, and one just inside the true gap may be missed. The edges' error also passes into the formation energies of charged states, and of those with a shallow or localised carrier."]}, "run_times": {"this_property": ["Our DFT code, r²SCAN single point, 2 runs (16 atoms): 11 s (20 k-points) and 24 s (120 k-points) on 4 vCPUs (AMD EPYC).", "Our DFT code, r²SCAN single point with band energies (16 atoms, 20 k-points, bands at 64 k-points): 11 s on 16 vCPUs (AMD EPYC).", "Our DFT code, r²SCAN single point with band energies (16 atoms, 20 k-points, bands at 20 k-points): 22 s on 4 vCPUs (AMD EPYC).", "Our DFT code, HSE06 single point with band energies (16 atoms, 24 k-points, bands at 2 k-points): 3.4 min on 16 vCPUs (AMD EPYC).", "Our DFT code, r²SCAN single point with band energies (16 atoms, 75 k-points, bands at 4 k-points): 19 s on 4 vCPUs (AMD EPYC).", "Our DFT code, r²SCAN DFPT Γ-point phonons, permittivity and Born charges with their ground state (16 atoms, 40 k-points, further k-points of its own for the field's response): 55 s on 16 vCPUs (AMD EPYC).", "pydefect, finite-size charge corrections, 25 runs: 2 to 3 s each on 4 vCPUs, summing to 57 s.", "Its runs, timed or not, include those on the perfect crystal, and any on an element, but not those behind its hull of competing phases."]}}